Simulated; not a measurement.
{"film": "amorphous In–Ga–Zn oxide (In:Ga:Zn = 4:2:3)", "defect": "one added H", "method": "Plane-wave PAW DFT in VASP 6.6.1, with the potentials In_d, Ga_d_GW, Zn, O and H, at 450 eV, in a periodic amorphous cell of about 72 metal atoms, made self-consistent at the one k-point (¼, ¼, ¼). Each run begins with a rough one in PBEsol, which in a charged cell gives a BRMIX warning, as it starts from neutral atoms. Every run is a single point at a structure that r²SCAN relaxed in our DFT code, in a cell that a learned potential had quenched. A defect's structure is a minimum from a search about one site. It needn't be the lowest there, nor its charge the stable one. The cell has one defect for about 100 O, and a uniform background cancels any charge. Its O are matched to the perfect film's by the least movement, which also names any vacant site, and a distance from the defect is from the nearest of that site and its H. r²SCAN and LAK are meta-GGAs, and HSE06 is a screened hybrid. A quadrupole coupling, as NMR sees it, is C_Q = eQV_zz/h, where V_zz is the largest principal value in size of the electric field gradient at the nucleus, with the atoms at rest and no spin. η is that tensor's asymmetry, from 0 to 1, and near 1 the sign of C_Q means little. Q is 2.85783 for ²H, −25.58 for ¹⁷O, 772 for ¹¹⁵In, 107 for ⁷¹Ga and 122 for ⁶⁷Zn, in mb (Pyykkö, Mol. Phys. 116, 1328, 2018), the last good to 8%. The cores are frozen, so their polarisation is left out. The atoms described are any H, any hydroxyl's O, the nearest metal to any H on metal and, where electrons are trapped, the nearby metal or pair of metals whose spheres gain most s electrons in r²SCAN. Beside an H, those must also match the metals that hold the electrons in our DFT code. If that leaves no O or no metal, the most changed one is added, which is that within 4 Å whose 1s level the defect moves most, up or down. In, Ga and Zn count as bonded to O within 2.65, 2.35 and 2.5 Å, and to H within 2.45, 2.2 and 2.25, and H to O within 1.3.", "film's_making": "The film is modelled by 6 cubic, periodic and stoichiometric cells of 168 atoms, with no surface and no hydrogen of their own. A learned potential cooled each from a melt, at 10 K/ps from 1,900 to 700 K, at no pressure. 2 more of this film's cells were dropped for beginning to crystallise. r²SCAN relaxed the cells to zero pressure, though a cube keeps a shear stress of about 1 GPa, and aged them: it put a vacancy (neutral, and +2) or a proton at each O, or a hydride beside each metal atom, relaxed, undid that and relaxed again, and kept any form that was over 0.04 eV lower with no O–O or metal–metal bond. A wider search can still find lower ones. A sputtered or ALD film isn't made so, and its structure may differ.", "known_errors": "Against PySCF's r²SCAN with all electrons in 11 small molecules, the gradients at In, Ga and Zn were on average 10 to 12% too small with the usual potentials, and 2 to 4% with semicore ones, which free the next s and p shells. With either they were about 4% too small at O, and 3% too large at H. In four cells of amorphous InGaZnO₄, semicore potentials raised In's by 10%, Ga's by 9% and Zn's by 4%. No value here is corrected for that. In five defects' cells with the usual potentials, a cutoff of 600 eV or four k-points moved an element's in r²SCAN by under 1% on average. No larger cell was tried, and no second code has repeated a film.", "lab_check": "Against seven measured couplings of Zn, Ga and O in crystalline oxides and hydroxides, r²SCAN's median miss was 20%, which misses our bar of 15%, LAK's 20% and HSE06's 18%. r²SCAN's were 20 to 26% too small at three Ga, 43% at the one Zn, and up to 17% too large at three O. With semicore potentials, which we tried afterwards, its median miss was 18%. We found none at In or H, or in a film.", "series": "Quadrupole couplings: added H atoms in amorphous In–Ga–Zn oxide (In:Ga:Zn = 4:2:3)", "cell": {"name": "cell 6, site 97", "atoms_with_no_defect": "In32 Ga16 Zn24 O96", "side_Å": 13.03, "film's_density_g/cm³": 6.04}, "charge": "−1", "hydrogen_is": "H on metal", "atoms_within_4_Å_of_the_defect_or_described_below,_by_their_numbers_in_this_cell,_xyz_in_Å": "H 168: 0.00 0.00 0.00; In 6: -1.12 -1.13 -1.00; Ga 35: -0.74 1.80 0.26; Ga 33: 1.75 -1.08 0.21; O 108: 1.18 -1.45 -1.55; O 150: -2.21 0.93 -0.45; O 166: 0.89 -1.34 1.88; O 78: -0.40 1.47 2.08; O 97: 0.85 2.41 -0.46; Ga 41: -0.26 -0.23 2.78; O 156: 2.95 0.16 0.80; O 130: -0.58 -3.02 -0.10; O 82: -1.96 -0.99 2.35; Zn 67: -3.13 0.27 1.38; Zn 51: -1.95 -2.72 1.17; O 123: -2.98 -1.91 -0.42; O 85: -1.27 -1.44 -3.08; O 93: 2.38 -2.90 0.44; In 9: 0.83 -1.10 -3.64; O 133: -1.58 3.49 0.84; In 20: 1.37 2.74 -2.46", "about_this_form": ["This form came from a search for H on metal, which usually isn't the lowest at this charge: in r²SCAN a hydroxyl beside a metal–metal bond is often lower."], "nuclei": [{"nucleus": "²H of atom 168", "is": "an H on metal", "neighbours_(and_how_many_O_each_metal_has)": "In at 1.88 Å (5 O), Ga at 1.97 Å (4 O), Ga at 2.06 Å (4 O); nearest O at 2.43 and 2.44 Å", "C_Q_MHz": {"r²SCAN": -0.037, "LAK": -0.038, "HSE06": -0.038}, "η": {"r²SCAN": 0.47, "LAK": 0.48, "HSE06": 0.45}}, {"nucleus": "¹⁷O of atom 93", "is": "the most changed O within 4 Å", "neighbours_(and_how_many_O_each_metal_has)": "Ga at 1.94 Å (4 O), In at 2.14 Å (5 O), In at 2.16 Å (6 O), In at 2.25 Å (6 O)", "from_the_defect_Å": 3.78, "in_the_perfect_film": "Ga at 1.90 Å (4 O), In at 2.13 Å (5 O), In at 2.19 Å (5 O), In at 2.29 Å (6 O)", "moved_from_there_Å": 0.14, "in_the_perfect_film_in_r²SCAN": {"C_Q_MHz": 3.74, "η": 0.2}, "C_Q_MHz": {"r²SCAN": 3.59, "LAK": 3.36, "HSE06": 3.73}, "η": {"r²SCAN": 0.2, "LAK": 0.23, "HSE06": 0.17}}, {"nucleus": "¹¹⁵In of atom 6", "is": "the nearest metal to an H on metal", "neighbours": "O at 2.10, 2.11, 2.16, 2.38 and 2.40 Å; H at 1.88 Å; nearest metal Zn at 2.82 Å", "from_the_defect_Å": 1.88, "in_the_perfect_film": "O at 2.10, 2.10, 2.12, 2.12 and 2.16 Å; nearest metal Zn at 2.81 Å", "moved_from_there_Å": 0.15, "in_the_perfect_film_in_r²SCAN": {"C_Q_MHz": -115, "η": 0.94}, "C_Q_MHz": {"r²SCAN": -137, "LAK": -138, "HSE06": -143}, "η": {"r²SCAN": 0.58, "LAK": 0.59, "HSE06": 0.56}}], "other_atoms_within_4_Å": {"columns": "the atom (and its neighbours), its distance from the defect in Å, C_Q in MHz in the perfect film in r²SCAN, the same here in r²SCAN, LAK and HSE06, and η here in r²SCAN", "rows": ["Ga 35 (4 O and 1 H, was 4 O) 1.97 -17.9 -17.2 -17.5 -18.1 0.75", "Ga 33 (4 O and 1 H, was 4 O) 2.06 -19.1 19.3 19.6 20.2 0.83", "O 108 (In3Ga, was In2Ga) 2.43 4.74 -4.61 -4.30 -4.78 0.57", "O 150 (In2GaZn, was InGaZn) 2.44 3.84 2.33 2.18 2.47 0.66", "O 166 (InGa2) 2.47 5.88 5.51 5.16 5.73 0.16", "O 78 (InGa2) 2.58 4.84 4.77 4.39 5.05 0.46", "O 97 (InGaZn) 2.60 5.25 5.51 5.24 5.66 0.62", "Ga 41 (4 O) 2.80 -12.5 16.3 16.2 16.8 0.58", "O 156 (InGaZn) 3.06 4.95 4.91 4.55 5.11 0.62", "O 130 (In2Zn) 3.08 5.37 4.79 4.52 4.99 0.67", "O 82 (GaZn3) 3.21 -2.17 2.32 2.21 2.39 0.88", "Zn 67 (4 O) 3.43 -20.8 -19.9 -20.2 -20.8 0.33", "Zn 51 (4 O) 3.55 -22.7 -25.1 -25.5 -26.2 0.86", "O 123 (In2Zn2) 3.57 2.97 3.07 2.90 3.22 0.43", "O 85 (In3Zn) 3.63 -1.25 1.34 1.26 1.44 0.51", "In 9 (6 O) 3.90 114 138 137 145 0.24", "O 133 (InGaZn2) 3.92 -2.63 -2.03 -2.03 -2.03 0.63", "In 20 (6 O, was 5 O) 3.93 217 244 243 255 0.60"]}, "run_times": ["r²SCAN ground state, with core levels and field gradients, in VASP, 2 runs (168 to 169 atoms): 496 to 836 s each on 16 vCPUs (AMD EPYC).", "LAK ground state, with core levels and field gradients, in VASP (169 atoms): 895 s on 16 vCPUs (Intel Xeon).", "HSE06 ground state, with core levels and field gradients, in VASP (169 atoms): 3,399 s on 16 vCPUs (Intel Xeon)."]}